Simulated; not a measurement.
{"formula": "C12H18FeO6Sn", "space_group": "P-1", "property": "Mössbauer parameters", "of": {"nucleus": "119Sn"}, "method": {"name": "r²SCAN+rVV10", "program": "dft", "known_error": "In our tests its isomer shifts missed 27 measured ones by 0.12 mm/s on average, and its splittings were typically a quarter off, and too large for tin(II)."}, "notes": ["The parameters are for atoms at rest. Velocities are for the γ ray of 23.87 keV. The splitting has the sign of eQVzz, for the excited level's tabulated quadrupole moment Q of −132 mb (Stone, IAEA, INDC(NDS)-0833, 2021).", "The isomer shift is against CaSnO₃ or SnO₂, from the density at the nucleus by a straight line that is fitted to the measured shifts of 27 sites. How well it ranks similar crystals hasn't been tested.", "Spin–orbit coupling is left out, which can move the gradients at and beside Sn. In our tests it moved some heavy elements' by next to nothing, and Bi's in Bi₂Se₃ by over half.", "The remaining notes are on the crystal's structure and ground state.", "In a crystal of molecules, the gap in r²SCAN+rVV10 was typically 35 to 45% narrower than by G₀W₀ in our tests."], "caution": "The crystal's structure or ground state is in some doubt; see the notes after the results.", "values": {"sites": {"Sn": {"isomer_shift_mm_per_s": 1.67, "quadrupole_splitting_mm_per_s": 2.68, "Vzz_1e21_V_per_m2": -30.4, "asymmetry": 0.63, "Vzz_axis": "at 31° to its shortest bond (to O)"}}}, "structure": {"cell": {"a": 8.702, "b": 10.177, "c": 10.378, "alpha": 108.31, "beta": 92.34, "gamma": 114.44}, "sites": [["Fe", "2i", 0.0056, 0.3813, 0.2042], ["Sn", "2i", 0.0769, 0.1609, 0.1437], ["H", "2i", 0.1352, 0.1458, 0.4727], ["H", "2i", 0.1366, 0.1345, 0.7175], ["H", "2i", 0.1654, 0.9646, 0.6849], ["H", "2i", 0.215, 0.3268, 0.45], ["H", "2i", 0.285, 0.9754, 0.3976], ["H", "2i", 0.2725, 0.3563, 0.9503], ["H", "2i", 0.3333, 0.3015, 0.5736], ["H", "2i", 0.3398, 0.1386, 0.6968], ["H", "2i", 0.3357, 0.9424, 0.8717], ["H", "2i", 0.4021, 0.3418, 0.0783], ["H", "2i", 0.4604, 0.0314, 0.313], ["H", "2i", 0.4137, 0.0893, 0.0383], ["H", "2i", 0.4882, 0.1312, 0.4927], ["H", "2i", 0.4047, 0.6133, 0.5488], ["H", "2i", 0.4644, 0.4075, 0.332], ["H", "2i", 0.4745, 0.3605, 0.9262], ["H", "2i", 0.435, 0.7146, 0.7283], ["H", "2i", 0.5169, 0.1208, 0.899], ["C", "2i", 0.0656, 0.476, 0.7608], ["C", "2i", 0.0771, 0.6686, 0.6558], ["C", "2i", 0.1011, 0.6976, 0.9714], ["C", "2i", 0.2249, 0.5159, 0.2434], ["C", "2i", 0.2254, 0.0902, 0.7389], ["C", "2i", 0.2514, 0.2435, 0.4708], ["C", "2i", 0.2766, 0.134, 0.8936], ["C", "2i", 0.3451, 0.188, 0.3619], ["C", "2i", 0.398, 0.0744, 0.3936], ["C", "2i", 0.36, 0.3087, 0.967], ["C", "2i", 0.393, 0.0675, 0.9277], ["C", "2i", 0.5019, 0.3251, 0.3536], ["O", "2i", 0.1149, 0.384, 0.7384], ["O", "2i", 0.1166, 0.0691, 0.9442], ["O", "2i", 0.1293, 0.6934, 0.5611], ["O", "2i", 0.1695, 0.7401, 0.0844], ["O", "2i", 0.2319, 0.1025, 0.2282], ["O", "2i", 0.366, 0.6102, 0.2704]], "relaxed_in": "r²SCAN+rVV10", "starting_structure": "a measured one from the Crystallography Open Database"}, "ground_state": {"method": "r²SCAN+rVV10", "program": "dft", "energy_above_hull_meV_per_atom": 180, "magnetic_order": "none"}, "notes_on_the_results": {"notes": ["By Löwdin's projections, Sn's valence shell holds 1.29 s and 1.62 p electrons, of which the p orbital along the axis of Vzz holds 0.69 electrons, and the two across it 0.47 each on average. These counts move charge from anions to cations, so they compare only between sites with like neighbours, and to about 0.03 electron. In our tests such counts followed large changes of a gradient, but not always those of about 10%. In a few test crystals an s electron was worth about +3.6 mm/s of shift, and a p electron −0.4.", "The remaining notes are on the crystal's structure and ground state.", "The crystal's relaxation moved far from the starting structure.", "Its volume ends 8% smaller than in the measured structure from which it began. The calculation leaves out thermal and zero-point expansion."]}, "run_times": {"this_property": ["r²SCAN+rVV10 single point with electric field gradients (76 atoms, 60 k-points): 51 s on 16 vCPUs (Intel Xeon).", "r²SCAN+rVV10 single point (76 atoms, 60 k-points): 85 s on 16 vCPUs (Intel Xeon).", "Together these used 36 vCPU-minutes."]}}